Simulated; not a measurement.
{"step": "Ti(NH2)Cl2* → Ti(NH)Cl2* + H*", "face": "TiN(100)", "about": "Part of a network of reactions for the thermal atomic layer deposition of TiN on itself. The slab was cut from the crystal at rev-vdW-DF2's lattice (a = 4.230 Å), and is 6.4 Å thick, with its lowest 50% of atoms held and N and Ti outermost. In rev-vdW-DF2 it had the lowest surface energy of 6 endings with the film's own formula, of 6 low-index faces that aren't polar, each in its smallest cell. In rev-vdW-DF2's tests of this slab with Cl, CO and an adatom, a finer k-mesh than the energies' moved an energy of adsorption by up to 0.03 eV (1.4%), a wider cell (where the site was the same) by 0.010 eV (0.5%), and more held layers by 0.12 eV (6.2%), where the percentages are of those energies' mean size. Its low work function can bring the program's warning of density in the vacuum, but 7.5 Å more vacuum moved the energies of NH₃, NH₂ and Br by under 0.001 eV (0.1% of their binding). Vibrations are taken on a rigid slab, so by the reduced mass the stretch of a bond to one of its N, other than H's, can be a quarter or more too low.", "method": "Plane-wave PAW DFT in our DFT code. rev-vdW-DF2 made the structures and vibrations, from starts that learned potentials proposed, and r²SCAN+rVV10, optB88-vdW and RPBE are single points on those structures. optB88-vdW is close kin to rev-vdW-DF2, so their agreement shows little, and RPBE has no dispersion, so it binds large fragments too weakly. A star marks what is adsorbed. Each fragment is alone in its cell on a clean face, where a film that grows is crowded and rough. Energies are electronic, with no zero-point energy unless they say so. The slab is Ti48N48, with its lowest 48 atoms held, in a cell of 1.07 nm² by 22.5 Å, with a dipole correction. Its k-mesh is 2×2 shifted for structures and 3×3 for energies, which are extrapolated from a Gaussian smearing of 0.2 eV. Each energy had a search for lower electronic states. rev-vdW-DF2's also tested for a magnet, and the other methods have spin only where it found one. Wavenumbers are with the slab held still, so by the reduced mass the stretch of a bond to one of its atoms is too low, by up to about half where that atom is much the lighter. Reactants and products are each at their lowest found, and apart, from runs that aren't among those timed here. Atoms count as bonded within 1.22 times the sum of their covalent radii plus 0.1 Å, and hollows of different stacking aren't told apart.", "search": "The learned potential PET-MAD began 18 scans and 40 guesses with the bonds half made, and refined the lowest, which it also tried at 24 other places. Another learned potential climbed from 32 copies of the lowest tops. DFT tried 2 of the lowest paths, and a lower one may exist. Moves between sites and conformers are taken to be faster than the step. One calculator jumped between all these structures, which is the likely cause of any warning on its trajectory's energy.", "known_errors": ["Against 15 barriers of small molecules on Ru, Rh, Ir and NiAl, derived from measurements (three are those of functionals that match molecular beams, one of them RPBE), the mean absolute error was 0.41 eV (46% of the mean size) in rev-vdW-DF2, 0.50 (55%) in r²SCAN+rVV10, 0.35 (39%) in optB88-vdW and 0.16 (18%) in RPBE. On average rev-vdW-DF2 put the 7 from the gas 0.56 eV (77%) too low, the 5 splittings on the surface 0.29 eV (31%) too low and the 3 recombinations 0.28 eV (22%) too high. In rev-vdW-DF2, 29 differences between them of over 0.2 eV (0.87 on average) were 58% off, and 86% had the right sign. So rev-vdW-DF2 missed our pass mark (0.2 eV and 25%, with differences under 50% off and 85% right in sign). RPBE met it. Trends between faces are barely tested. No measured case had a halogen, a precursor or a large ligand, or was on Mo or a silicide.", "In all 26 whole reactions that were checked against tabulated enthalpies (of metal halides, carbonyls and RuO₄), all four methods put the way from the gaseous precursor to the film too far uphill, by a mean 1.6 to 1.9 eV a molecule (47% to 57% of the mean size). Their spread doesn't show this error, and how it's shared among the steps is unknown.", "A random 162 steps were searched again on PET-MAD alone, about three times as hard and from another seed. In rev-vdW-DF2 its top was over 0.1 eV lower (about 14% of a typical barrier) in 24, and that much higher in 11. Only 10 of the lower ones were converged saddles that lead to the products, and those were at most 0.5 eV lower.", "As a test of the program alone, VASP made r²SCAN+rVV10 single points on the same structures for 1099 steps of smaller fragments without spin. Its barriers differed from our DFT code's by a mean 0.004 eV (0.6% of their mean size), and by at most 0.03."], "outcome": "The top is a saddle that was converged on DFT's forces, with a negative curvature along its mode. DFT relaxations from its two sides gave the structures before and after it. Those could stop at 0.05 eV/Å, so either may be a shelf and no true minimum.", "top_above_the_reactants_eV": {"rev-vdW-DF2": 0.96, "r²SCAN+rVV10": 0.97, "optB88-vdW": 1.01, "RPBE": 1.01, "range": "0.05 eV, 5% of their mean size (0.05 eV without RPBE)"}, "reaction_energy_eV": {"rev-vdW-DF2": 0.43, "r²SCAN+rVV10": 0.25, "optB88-vdW": 0.33, "RPBE": 0.34, "range": "0.18 eV, 53% of their mean size (0.18 eV without RPBE)", "signs": "agree"}, "rates": {"about": "By transition-state theory, at kT/h over the highest in free energy of the top and the two sides, with no tunnelling, diffusion or count of equivalent paths. Where two fragments meet, a constant is per site, and is to be multiplied by both coverages. The adsorbate's atoms vibrate harmonically on a rigid slab, with imaginary modes and those under 50 cm⁻¹ raised to that, which understates the entropy of what is loosely bound.", "°C": [200, 300, 400], "forward": {"rev-vdW-DF2_zero_point_change_to_the_top_eV": -0.16, "rev-vdW-DF2_prefactor_over_the_top_at_300_°C_per_s": "3.2e+12", "log10_rate_constant_per_s": {"rev-vdW-DF2": [3.9, 5.4, 6.5], "r²SCAN+rVV10": [3.8, 5.3, 6.4], "optB88-vdW": [3.4, 5.0, 6.1], "RPBE": [3.4, 5.0, 6.1], "range": [0.5, 0.4, 0.4], "range_without_RPBE": [0.5, 0.4, 0.4]}}, "backward": {"rev-vdW-DF2_zero_point_change_to_the_top_eV": 0.02, "rev-vdW-DF2_prefactor_over_the_top_at_300_°C_per_s": "3.4e+12", "log10_rate_constant_per_s": {"rev-vdW-DF2": [6.7, 7.7, 8.4], "r²SCAN+rVV10": [4.7, 6.0, 7.0], "optB88-vdW": [5.1, 6.4, 7.3], "RPBE": [5.1, 6.4, 7.3], "range": [2.0, 1.7, 1.4], "range_without_RPBE": [2.0, 1.7, 1.4]}}}, "in_rev-vdW-DF2": {"apart": {"Ti(NH2)Cl2*": "Ti to 1 N and 4 Ti; Cl to 1 Ti (×2); N to 1 Ti", "Ti(NH)Cl2*": "Ti to 1 N and 4 Ti; Cl to 1 Ti (×2); N to 1 Ti", "H*": "H to 1 Ti"}, "along_the_path": {"before": {"eV_against_the_top_on_the_structures_mesh": -0.89, "parting_N4–H5_Å": 1.02, "bonded": "Ti to 1 N and 4 Ti; Cl to 1 Ti (×2); N to 1 Ti"}, "top": {"eV_against_the_top_on_the_structures_mesh": 0.0, "parting_N4–H5_Å": 1.4, "bonded": "Ti to 1 N and 4 Ti; Cl to 1 Ti (×2); N to 1 Ti; H to 1 N and 1 Ti"}, "after": {"eV_against_the_top_on_the_structures_mesh": -0.16, "parting_N4–H5_Å": 1.94, "bonded": "Ti to 1 N and 4 Ti; Cl to 1 Ti (×2); N to 1 Ti; H to 1 N"}}, "at_the_top": {"bonds_to_the_slab_Å": {"Ti1–N(s)": [1.94], "Ti1–Ti(s)": [2.85, 2.93, 3.07, 3.25], "Cl2–Ti(s)": [2.6], "Cl3–Ti(s)": [2.71], "N4–Ti(s)": [2.25], "H5–N(s)": [1.24], "H5–Ti(s)": [2.1]}, "own_bonds_Å": {"Ti1–Cl2": 2.31, "Ti1–Cl3": 2.34, "Ti1–N4": 1.88, "N4–H6": 1.03}, "bader_charge_e": -0.22, "bader_charges_e": {"Ti1": 1.72, "Cl2": -0.66, "Cl3": -0.69, "N4": -1.36, "H5": 0.43, "H6": 0.35}, "work_function_eV": {"clean": 3.17, "with_it": 3.71}, "d_band_centre_of_the_bonded_atoms_when_clean_eV": 0.79, "largest_move_of_a_slab_atom_Å": 0.18, "wavenumbers_cm-1": "1245i 64 86 102 126 138 157 212 272 360 370 436 540 634 715 1085 1374 3381", "structure_Å": "Ti1 0.00 0.00 1.98; Cl2 2.21 0.41 2.53; Cl3 -1.03 2.00 2.62; N4 -0.45 -1.82 2.06; H5 -1.43 -2.23 1.15; H6 -0.32 -2.50 2.82; Ti(s) 0.30 -2.10 -0.04; Ti(s) -0.68 2.20 -0.06; Ti(s) 1.93 0.50 -0.06; Ti(s) -2.43 -0.32 -0.16; N(s) -0.24 0.05 0.05; N(s) -1.94 -2.45 0.04"}}, "run_times": ["a search for a fragment's poses with the learned potential PET-MAD (102 atoms): 321 s on 16 vCPUs (AMD EPYC).", "a search for a step's saddles with the learned potential PET-MAD (102 atoms): 649 s on 16 vCPUs (AMD EPYC).", "rev-vdW-DF2 search for a saddle and its ends in our DFT code, with the learned potential PET-MAD choosing the steps (102 atoms): 554 s on 16 vCPUs (AMD EPYC).", "rev-vdW-DF2 relaxation of a slab in our DFT code (96 atoms): 72 s on 16 vCPUs (Intel Xeon).", "rev-vdW-DF2 single point on a slab in our DFT code, with a search for lower electronic states, 3 runs (96 to 102 atoms): 50 to 464 s each on 16 vCPUs (AMD EPYC, Intel Xeon).", "r²SCAN+rVV10 single point on a slab in our DFT code, with a search for lower electronic states, 2 runs (96 to 102 atoms): 122 to 131 s each on 16 vCPUs (AMD EPYC).", "optB88-vdW single point on a slab in our DFT code, with a search for lower electronic states, 2 runs (96 to 102 atoms): 61 to 105 s each on 16 vCPUs (AMD EPYC, Intel Xeon).", "RPBE single point on a slab in our DFT code, with a search for lower electronic states, 2 runs (96 to 102 atoms): 34 to 47 s each on 16 vCPUs (AMD EPYC, Intel Xeon).", "searches for saddles and their ends with a learned potential, and not DFT (102 atoms): 19 s on one shared H100.", "rev-vdW-DF2 force constants of an adsorbate by finite differences in our DFT code (102 atoms): 581 s on 16 vCPUs (AMD EPYC)."]}